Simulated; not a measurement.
{"formula": "C13H16BNO2", "space_group": "C2/c", "property": "Bader charges", "method": {"name": "r²SCAN+rVV10, with Bader's analysis of the density", "program": "our DFT code", "known_error": "In our tests on over 100 crystals, our DFT code's and VASP's mean charges of an element differed by 0.01 e in the median, and by about 0.3 e at most, in perchlorates, where our DFT code's match a calculation with all the electrons."}, "notes": ["Sites are numbered by element in the order of the structure's list, and are given only where an element's atoms differ by 0.05 e or more.", "A Bader charge is not an oxidation state: in a salt it's usually smaller, and in an alloy it also counts how the atoms share the space.", "Our own script averages the atoms' charges, and gives any maximum of the density on a bond between two like atoms of a non-metal or metalloid to those atoms.", "The remaining notes are on the crystal's structure and ground state.", "In a crystal of molecules, the gap in r²SCAN+rVV10 was typically 35 to 45% narrower than by G₀W₀ in our tests."], "structure": {"cell": {"a": 10.851, "b": 13.241, "c": 10.042, "beta": 120.77}, "sites": [["C", "4e", 0, 0.0821, 0.25], ["C", "4e", 0, 0.2925, 0.25], ["C", "4e", 0, 0.8895, 0.25], ["C", "8f", 0.0755, 0.2381, 0.3887], ["C", "8f", 0.0763, 0.1336, 0.3905], ["C", "8f", 0.0786, 0.4283, 0.8213], ["C", "8f", 0.1014, 0.3622, 0.9548], ["C", "8f", 0.1917, 0.4063, 0.7785], ["H", "8f", 0.0343, 0.3872, 1], ["H", "8f", 0.0758, 0.2837, 0.9173], ["H", "8f", 0.1349, 0.2786, 0.4972], ["H", "8f", 0.1365, 0.0917, 0.4975], ["H", "8f", 0.1775, 0.4527, 0.6816], ["H", "8f", 0.1888, 0.3268, 0.7482], ["H", "8f", 0.2135, 0.3659, 0.0479], ["H", "8f", 0.2025, 0.0785, 0.1209], ["B", "4e", 0, 0.4098, 0.25], ["O", "8f", 0.0985, 0.4661, 0.3727], ["N", "4e", 0, 0.9779, 0.25]], "relaxed_in": "r²SCAN+rVV10", "starting_structure": "a measured one from the Crystallography Open Database"}, "values": {"mean_charges_e": {"C": 0.11, "H": 0.04, "B": 2.28, "O": -1.35, "N": -1.61}, "charges_of_unlike_sites_e": {"C1": 0.4, "C2": -0.66, "C3": 0.91, "C4": -0.03, "C5": 0.0, "C6": 0.46, "C7": -0.03, "C8": -0.02, "H1": 0.02, "H2": 0.04, "H3": 0.07, "H4": 0.09, "H5": 0.03, "H6": 0.02, "H7": 0.02, "H8": 0.01}, "mean_basin_volumes_Å3": {"C": 10.6, "H": 6.9, "B": 2.2, "O": 15.1, "N": 19.1}}, "ground_state": {"method": "r²SCAN+rVV10", "program": "our DFT code", "energy_above_hull_meV_per_atom": 209, "magnetic_order": "none"}, "notes_on_the_results": {"notes": ["The basins leave out 3% of the cell, where the density is under 0.001 electrons per bohr³.", "The remaining notes are on the crystal's structure and ground state.", "Its volume ends 7% smaller than in the measured structure from which it began. The calculation leaves out thermal and zero-point expansion."]}, "run_times": {"this_property": ["Our DFT code, r²SCAN+rVV10 single point with Bader charges (66 atoms, 75 k-points): 16 s on 16 vCPUs (AMD EPYC)."]}}